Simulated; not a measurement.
{"formula": "Si2BP", "space_group": "I-42d", "property": "Bader charges", "method": {"name": "r²SCAN, with Bader's analysis of the density", "program": "our DFT code", "known_error": "In our tests on over 100 crystals, our DFT code's and VASP's mean charges of an element differed by 0.01 e in the median, and by about 0.3 e at most, in perchlorates, where our DFT code's match a calculation with all the electrons."}, "notes": ["A Bader charge is not an oxidation state: in a salt it's usually smaller, and in an alloy it also counts how the atoms share the space.", "Our own script averages the atoms' charges, and gives any maximum of the density on a bond between two like atoms of a non-metal or metalloid to those atoms."], "structure": {"cell": {"a": 4.966, "c": 9.861}, "sites": [["Si", "8d", 0.2011, 0.25, 0.125], ["B", "4a", 0, 0, 0], ["P", "4b", 0, 0, 0.5]], "relaxed_in": "r²SCAN", "starting_structure": "a calculated one from the Alexandria database"}, "values": {"mean_charges_e": {"Si": 2.0, "B": -2.2, "P": -1.81}, "mean_basin_volumes_Å3": {"Si": 8.8, "B": 18.2, "P": 25.0}}, "ground_state": {"method": "r²SCAN", "program": "our DFT code", "energy_above_hull_meV_per_atom": 38, "magnetic_order": "none"}, "notes_on_the_results": {"notes": ["The remaining notes are on the crystal's structure and ground state.", "At its size, the gap in r²SCAN is typically 20 to 40% too narrow, by our tests, and can be under half the real one."]}, "run_times": {"this_property": ["Our DFT code, r²SCAN single point with Bader charges (8 atoms, 400 k-points): 11 s on 4 vCPUs (AMD EPYC)."]}}